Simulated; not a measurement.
{"formula": "Mg2Pt3In", "space_group": "Cmmm", "property": "electric field gradients and quadrupole couplings", "method": {"name": "r²SCAN", "program": "dft", "known_error": "These runs use's own PAW data, which differ from the ground state's."}, "notes": ["The gradients are for atoms at rest. Vzz is the tensor's principal value of largest size. A coupling is the size of eQVzz/h, for the isotope's tabulated quadrupole moment Q (Stone, IAEA, INDC(NDS)-0833, 2021). A site's number counts its element's sites in the structure's order.", "Spin–orbit coupling is left out, which can move the gradients at and beside Pt and In. In our tests it moved some heavy elements' by next to nothing, and Bi's in Bi₂Se₃ by over half."], "caution": "Some of these results are doubtful; see the notes after them.", "values": {"sites": {"Mg": {"Vzz_1e21_V_per_m2": -0.84, "asymmetry": 0.1, "isotope": "25Mg", "quadrupole_coupling_size_MHz": 4.02, "highest_NQR_line_MHz": 1.2}, "Pt1": {"Vzz_1e21_V_per_m2": 14.8, "asymmetry": 0.27, "Vzz_axis": "along c"}, "Pt2": {"Vzz_1e21_V_per_m2": 16.5, "asymmetry": 0.09, "Vzz_axis": "along c"}, "In": {"Vzz_1e21_V_per_m2": 1.72, "asymmetry": 0.84, "isotope": "115In", "quadrupole_coupling_size_MHz": 32.1, "highest_NQR_line_MHz": 5.03}}}, "structure": {"cell": {"a": 4.18, "b": 12.57, "c": 3.693}, "sites": [["Mg", "4i", 0, 0.3312, 0], ["Pt", "2c", 0.5, 0, 0.5], ["Pt", "4j", 0, 0.169, 0.5], ["In", "2a", 0, 0, 0]], "relaxed_in": "r²SCAN", "starting_structure": "a calculated one from the Alexandria database"}, "ground_state": {"method": "r²SCAN", "program": "dft", "energy_above_hull_meV_per_atom": 7, "magnetic_order": "none"}, "notes_on_the_results": {"notes": ["By Löwdin's projections in the DFT code, Pt1's d orbitals hold 9.22 electrons, and dxy + dx²−y² − (dxz + dyz)/2 − dz² is −0.04, with z along the axis of Vzz; Pt2's d orbitals hold 9.29 electrons, and dxy + dx²−y² − (dxz + dyz)/2 − dz² is −0.07, with z along the axis of Vzz. These counts move charge from anions to cations, so they compare only between sites with like neighbours, and to about 0.03 electron. A positive imbalance makes Vzz more positive, but uneven p orbitals, which aren't counted, often outweigh it.", "The gradient at Pt1 and Pt2 is what is left of large parts that cancel.", "At Mg and In, a coarser mesh of k-points may change the gradient by up to a quarter, or by 0.04 × 10²¹ V/m² where it is small.", "We haven't compared a gradient at Pt1 and Pt2 with measurement, so the known error doesn't cover it.", "Where the asymmetry is near 1, Vzz's sign and axis say little."]}, "run_times": {"this_property": ["r²SCAN single point with electric field gradients (6 atoms, 4,200 k-points): 2.1 min on 4 vCPUs (Intel Xeon).", "r²SCAN single point with electric field gradients on a coarser k-mesh as a check (6 atoms, 1,800 k-points): 30 s on 4 vCPUs (Intel Xeon).", "r²SCAN single point (6 atoms, 864 k-points): 20 s on 4 vCPUs (AMD EPYC).", "Together these used 12 vCPU-minutes."]}}